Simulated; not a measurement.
{"formula": "CaV2O(PO4)2", "space_group": "Pnma", "property": "relaxed structure and formation energy", "method": {"name": "r²SCAN+U (U = 1 eV on V)", "program": "dft", "known_error": "On oxides and halides with a U in our tests, it missed measured formation enthalpies by 0.03 eV per atom and volumes by 1% on average. Its competing phases and elements may have used any of our builds. Put on one zero, their energies agreed within 0.13 meV per atom in nine of ten, but about one magnetic run in fifty ended in another state."}, "notes": ["A learned potential took the relaxation's first steps, and DFT finished it. No distortion of lower symmetry was looked for, except any that an order of spins or orbitals brings, so the crystal may be unstable against one.", "The hull is built from a list of measured and predicted phases of these elements, in the same method. Most of those were relaxed by a learned potential and then loosely by DFT, which in a few left the potential's cell as it was.", "The energies of the metals with a U, and of O₂, F₂ and Cl₂, each have a shift that is fitted to measured formation enthalpies.", "A label such as V1 counts that element's sites, in the structure's order.", "The formation energy is relative to fcc Ca, V's fitted energy, black P (measured enthalpies usually start from red P or else from white P, which lies higher) and O₂'s fitted energy.", "Our list of phases has no other structure of this formula, so none was compared.", "In our tests on oxides, the gap in r²SCAN with a U missed measured ones by 0.5 eV on average, and was about as often too wide as too narrow.", "r²SCAN+U can choose the wrong magnetic order, or give one to a crystal that really has none."], "caution": "Some of these results are doubtful; see the notes after them.", "values": {"formation_energy_eV_per_atom": -2.79, "energy_above_hull_meV_per_atom": 0, "band_gap_eV": 0.92, "gap_is_direct": true, "least_direct_gap_eV": 0.92, "density_g_per_cm3": 3.44, "volume_Å3_per_atom": 12.01, "magnetic_order": "ferromagnetic", "kind_of_order_is_decided_in_this_method": false, "net_moment_μB_per_formula_unit": 4.0, "dimensions_of_bonding": 3, "is_polar": false, "nearest_neighbours_Å": {"P–O": 1.51, "V–O": 1.89, "Ca–O": 2.36}, "neighbours": {"Ca": "7 O (6 at 2.36 to 2.55 and 1 at 2.88 Å) [1 more O at 3.39 Å]", "V1 and V2": "6 O at 1.89 to 2.16 Å [VO₆ octahedron, uneven bonds, angles 69 to 108°]", "P1 and P2": "4 O at 1.51 to 1.55 Å", "O1": "1 P at 1.51 Å and 1 V at 1.90 Å (P–O–V 169°)", "O2": "3 V (1 at 1.89 and 2 at 2.02 Å) and 1 Ca at 2.88 Å", "O3, O4, O6 and O7": "1 P at 1.53 to 1.54 Å, 1 V at 2.01 to 2.16 Å (P–O–V 92 to 136°) and 1 Ca at 2.36 to 2.55 Å", "O5": "1 P at 1.55 Å and 2 V at 2.07 Å"}, "shortest_distances_of_other_pairs_Å": {"Ca–P": 3.01, "V–V": 3.24, "Ca–V": 3.6}, "lowest_mixture_of_other_formulas": [{"formula": "V4O3(PO4)2", "space_group": "P-1", "share_of_atoms": 0.52, "formation_energy_eV_per_atom": -2.559, "structure_is_from": "our own calculations"}, {"formula": "Ca2V(PO4)(P2O7)", "space_group": "P2_1/c", "share_of_atoms": 0.347, "formation_energy_eV_per_atom": -2.915, "structure_is_from": "the Materials Project"}, {"formula": "Ca3(PO4)2", "space_group": "R3", "share_of_atoms": 0.133, "formation_energy_eV_per_atom": -3.229, "structure_is_from": "the Materials Project"}], "energy_above_that_mixture_meV_per_atom": -19}, "measured": ["Measured at an unlisted temperature: a = 14.192 Å, b = 6.424 Å and c = 7.317 Å (Acta Crystallographica C 51, 796, 1995; COD 1001656). The relaxed volume is 0.8% larger. In the measured cell, the relaxed fractional coordinates put every atom within 0.03 Å of its measured place.", "Measured: volume 11.91 Å³/atom (diffraction)."], "structure": {"cell": {"a": 14.141, "b": 6.485, "c": 7.335}, "sites": [["Ca", "4c", 0.2192, 0.25, 0.1137], ["V", "4a", 0, 0, 0], ["V", "4c", 0.1189, 0.25, 0.6494], ["P", "4c", 0.3095, 0.25, 0.6143], ["P", "4c", 0.4314, 0.25, 0.1391], ["O", "4c", 0.0074, 0.25, 0.505], ["O", "4c", 0.0567, 0.25, 0.8775], ["O", "4c", 0.2357, 0.25, 0.4596], ["O", "4c", 0.2486, 0.25, 0.7883], ["O", "4c", 0.4816, 0.25, 0.3271], ["O", "8d", 0.1281, 0.5549, 0.1092], ["O", "8d", 0.1347, 0.5636, 0.6294]], "relaxed_in": "r²SCAN+U (U = 1 eV on V)", "before_relaxation": {"source": "a measured one from the Crystallography Open Database", "space_group": "Pnma", "cell": {"a": 14.192, "b": 6.424, "c": 7.317}, "sites": [["Ca", "4c", 0.2198, 0.25, 0.1149], ["V", "4a", 0, 0, 0], ["V", "4c", 0.1205, 0.25, 0.6489], ["P", "4c", 0.3103, 0.25, 0.6134], ["P", "4c", 0.4327, 0.25, 0.1366], ["O", "4c", 0.0071, 0.25, 0.5081], ["O", "4c", 0.0558, 0.25, 0.8759], ["O", "4c", 0.2368, 0.25, 0.4576], ["O", "4c", 0.2486, 0.25, 0.7875], ["O", "4c", 0.4814, 0.25, 0.325], ["O", "8d", 0.1283, 0.5533, 0.1084], ["O", "8d", 0.1338, 0.5622, 0.6278]]}}, "notes_on_the_results": {"notes": ["Through its 7 O, Ca shares edges with 3 V and 1 P, and corners with 3 V and 4 P. Through its 6 O, V1 shares edges with 2 Ca and 2 V, and corners with 2 V (V–O–V 125°) and 4 P. Through its 6 O, V2 shares edges with 1 Ca and 1 P, and corners with 3 Ca, 2 V (V–O–V 125°) and 3 P. Through its 4 O, P1 shares an edge with 1 V, and corners with 4 Ca and 2 V. Through its 4 O, P2 shares an edge with 1 Ca, and corners with 5 V.", "The relaxed crystal is itself among the listed phases, one from the Materials Project, and the Materials Project or the COD lists a sample in its space group.", "The magnetic order is undecided, since the lowest states are too close to rank with confidence.", "Occupations of the d shells' natural orbitals, out of 1 for each spin, with U = 1 eV on V: V1, majority 0.99, 0.98, 0.30, 0.20, 0.13 and minority 0.21, 0.18, 0.09, 0.06, 0.05; V2, majority 0.99, 0.98, 0.27, 0.19, 0.15 and minority 0.21, 0.18, 0.11, 0.07, 0.06.", "The electrons with a U may settle in several states, and this is the lowest that a search found in this cell.", "The band gap is direct, at Γ. Both edges of the gap belong to the majority spin."]}, "run_times": {"relaxation_and_ground_state": ["The learned potential PET-OMat, first guess at the structure, which DFT may not use (56 atoms): 15 s on 4 vCPUs (AMD EPYC).", "r²SCAN+U single point, 40 runs: from 17 s (56 atoms, 24 k-points, light settings) to 1.7 min (112 atoms, 16 k-points, spin-polarised, light settings) on 16 vCPUs (AMD EPYC), summing to 29 min.", "r²SCAN+U single point, 2 runs (56 atoms, 8 k-points, spin-polarised, light settings): 22 to 27 s each on 4 vCPUs (AMD EPYC).", "r²SCAN+U search for the lowest filling of the orbitals, 2 runs (56 atoms, 4 k-points, spin-polarised, light settings): 29 s to 6.7 min each on 4 vCPUs (AMD EPYC).", "r²SCAN+U relaxation (56 atoms, 24 k-points, spin-polarised, 6 steps): 63 s on 16 vCPUs (AMD EPYC).", "r²SCAN+U single point with band energies, 2 runs (56 atoms, 64 k-points, spin-polarised): 56 s (bands at 4 k-points) and 2.0 min (bands at 73 k-points) on 16 vCPUs (AMD EPYC).", "Together these used 9.3 vCPU-hours."]}}